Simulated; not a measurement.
{"formula": "CsRbPbF6", "space_group": "P312", "property": "effective masses", "method": {"name": "r²SCAN without spin–orbit coupling or phonons, as the bare bands' conductivity masses, averaged over each edge's carriers at 300 K", "program": "The DFT code and BoltzTraP2 26.3.1", "known_error": "We have no test on bands as narrow as its holes', whose masses depend strongly on the functional, and whose real carriers often hop as small polarons, while in our tests the electrons' masses of 12 semiconductors were 8% off HSE06's."}, "notes": ["A carrier's mass is the harmonic mean over directions.", "The distance to the next band is the least at one k-point, among the states within 0.1 eV of the edge.", "Spin–orbit coupling on its heavy atoms can change the masses markedly.", "Coordinates of k are in the reciprocal axes of the conventional cell.", "The remaining notes are on the crystal's structure and ground state.", "The gap of a halide in r²SCAN is typically 25 to 35% too narrow, by our tests."], "values": {"electron_mass_mₑ": 1.5, "electron_masses_by_direction_mₑ": {"in the ab plane": 1.5, "along c": 1.5}, "electron_density_of_states_mass_mₑ": 1.4, "effective_density_of_conduction_states_at_300_K_per_cm3": 4.1e+19, "conduction_bottom_at": "Γ", "distance_to_the_next_conduction_band_eV": 3.81, "hole_mass_mₑ": 19, "hole_masses_by_direction_mₑ": {"in the ab plane": 26, "along c": 13}, "hole_density_of_states_mass_mₑ": 19, "effective_density_of_valence_states_at_300_K_per_cm3": 2.1e+21, "valence_top_at": "near k = (0, 0, 0.12)", "distance_to_the_next_valence_band_eV": 0.0}, "structure": {"cell": {"a": 6.724, "c": 5.626}, "sites": [["Cs", "1a", 0, 0, 0], ["Rb", "1d", "1/3", "2/3", 0.5], ["Pb", "1f", "2/3", "1/3", 0.5], ["F", "6l", 0.4098, 0.0753, 0.7053]], "relaxed_in": "r²SCAN", "starting_structure": "a calculated one from the Alexandria database"}, "ground_state": {"method": "r²SCAN", "program": "dft", "energy_above_hull_meV_per_atom": 53, "magnetic_order": "none"}, "run_times": {"this_property": ["r²SCAN single point with band energies, 3 runs (9 atoms, 4×4×4 k-mesh): from 13 s (bands at 3 k-points) to 27 s (bands at 67 k-points) on 4 vCPUs (Intel Xeon), summing to 59 s.", "r²SCAN single point with band energies, 2 runs (9 atoms, 4×4×4 k-mesh, bands at 320 k-points): 17 to 25 s each on 16 vCPUs (Intel Xeon).", "BoltzTraP2, band interpolation and Boltzmann transport (9 atoms, 10 bands, 90 irreducible k-points): 6 s on 4 vCPUs (AMD EPYC).", "Together these used 16 vCPU-minutes."]}}